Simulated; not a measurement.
{"fragment": "CH3CHCH", "formula": "C3H5", "face": "MnP-type RhSi(011)", "about": "Part of a network of reactions for the thermal atomic layer deposition of RhSi on itself. The slab was cut from the crystal at rev-vdW-DF2's lattice (a = 5.570, b = 3.107, c = 6.393 Å), and is 7.0 Å thick, with its lowest 50% of atoms held and Si outermost. In rev-vdW-DF2 it had the lowest surface energy of 38 endings of 9 low-index faces that aren't polar, each in its smallest cell, at chemical potentials midway between those of the film's equilibria with its two neighbouring solids. In rev-vdW-DF2's tests of this slab with Cl, CO and an adatom, a finer k-mesh than the energies' moved an energy of adsorption by up to 0.02 eV (1.2%), and more held layers by 0.05 eV (3.8%), where the percentages are of those energies' mean size. The film is taken to be this form of the crystal, though it may grow in another, or be amorphous.", "method": "Plane-wave PAW DFT. rev-vdW-DF2 made the structures and vibrations, from starts that learned potentials proposed, and r²SCAN+rVV10, optB88-vdW and RPBE are single points on those structures. optB88-vdW is close kin to rev-vdW-DF2, so their agreement shows little, and RPBE has no dispersion, so it binds large fragments too weakly. A star marks what is adsorbed. Each fragment is alone in its cell on a clean face, where a film that grows is crowded and rough. Energies are electronic, with no zero-point energy unless they say so. The slab is Rh48Si48, with its lowest 48 atoms held, in a cell of 1.58 nm² by 25 Å, with a dipole correction. Its k-mesh is 2×2 shifted for structures and 2×2 shifted for energies, which are extrapolated from a Gaussian smearing of 0.2 eV. Each energy had a search for lower electronic states. rev-vdW-DF2's also tested for a magnet, and the other methods have spin only where it found one. Free molecules and solids were relaxed in rev-vdW-DF2 too, in cells and meshes of their own, and each method has one cutoff for them and the slab. Atoms count as bonded within 1.22 times the sum of their covalent radii plus 0.1 Å, and hollows of different stacking aren't told apart. Wavenumbers are with the slab held still, so by the reduced mass the stretch of a bond to one of its atoms is too low, by up to about half where that atom is much the lighter.", "search": "The learned potential PET-MAD relaxed 112 starts, which were made by docking it at random sites. It then tried 64 changes to the lowest. Another learned potential relaxed 144 more starts. DFT relaxed 5 of the proposed structures.", "known_errors": ["Against 9 binding energies of H, O and small molecules on Ru, Rh and Ir, derived from measurements, the mean absolute error was 0.33 eV (29% of the mean size) in rev-vdW-DF2, 0.49 (43%) in r²SCAN+rVV10, 0.33 (29%) in optB88-vdW and 0.29 (25%) in RPBE. In rev-vdW-DF2, all of them were too strong. RPBE's error is mostly that of NH₃ and two alkanes, which it binds too weakly or not at all. In rev-vdW-DF2, 7 differences between them of over 0.2 eV (0.61 on average) were 25% off, and 100% had the right sign. So rev-vdW-DF2 missed our pass mark (0.2 eV and 25%, with differences under 50% off and 85% right in sign). Trends between faces are barely tested. No measured case had a halogen, a precursor or a large ligand, or was on Mo or a compound.", "A random 75 early fragments were searched again, about three times as hard and from another seed. In rev-vdW-DF2 that found a state over 0.1 eV lower (3% of a mean formation energy) in 6 of them, by at most 0.8 eV. The larger ones among them had had about 50 to 65 starts on PET-MAD, where later ones have 112."], "formation_energy_eV": {"reaction": "3 CH4(g) → CH3CHCH* + 3.5 H2(g)", "rev-vdW-DF2": 2.38, "r²SCAN+rVV10": 2.62, "optB88-vdW": 2.28, "RPBE": 3.01, "range": "0.73 eV, 28% of their mean size (0.34 eV without RPBE)", "signs": "agree"}, "in_rev-vdW-DF2": {"bonded": "C to 1 Si", "bonds_to_the_slab_Å": {"C1–Si(s)": [1.86]}, "own_bonds_Å": {"C1–H2": 1.1, "C1–C3": 1.35, "C3–H4": 1.1, "C3–C5": 1.49, "C5–H6": 1.1, "C5–H7": 1.1, "C5–H8": 1.1}, "bader_charge_e": -0.66, "bader_charges_e": {"C1": -0.73, "H2": 0.02, "C3": -0.03, "H4": 0.02, "C5": 0.03, "H6": 0.01, "H7": 0.01, "H8": 0.01}, "work_function_eV": {"clean": 4.84, "with_it": 4.6}, "largest_move_of_a_slab_atom_Å": 0.27, "poses_and_their_eV_above_it_on_the_structures_mesh": [["C to 1 Si", 0.0], ["C to 1 Si", 0.03], ["C to 1 Rh and 1 Si; C to 1 Rh", 0.06], ["C to 1 Rh and 1 Si; C to 1 Si", 0.1]], "structure_Å": "C1 0.00 0.00 2.11; H2 -0.23 -0.93 2.65; C3 0.04 1.16 2.79; H4 0.27 2.08 2.24; C5 -0.23 1.32 4.25; H6 0.63 1.80 4.75; H7 -1.09 1.99 4.41; H8 -0.43 0.36 4.74; Si(s) 0.26 -0.13 0.27"}, "run_times": ["a search for a fragment's poses with the learned potential PET-MAD (104 atoms): 556 s on 16 vCPUs (AMD EPYC).", "relaxations with a learned potential, and not DFT (104 atoms): 35 s on one shared H100.", "rev-vdW-DF2 relaxation of a slab, 6 runs (96 to 104 atoms): 34 to 343 s each on 16 vCPUs (AMD EPYC).", "rev-vdW-DF2 single point on a slab, with a search for lower electronic states, 3 runs (96 to 104 atoms): 30 to 387 s each on 16 vCPUs (AMD EPYC).", "r²SCAN+rVV10 single point on a slab, with a search for lower electronic states, 2 runs (96 to 104 atoms): 138 to 180 s each on 16 vCPUs (AMD EPYC).", "optB88-vdW single point on a slab, with a search for lower electronic states, 2 runs (96 to 104 atoms): 26 to 35 s each on 16 vCPUs (AMD EPYC).", "RPBE single point on a slab, with a search for lower electronic states, 2 runs (96 to 104 atoms): 19 to 34 s each on 16 vCPUs (AMD EPYC).", "rev-vdW-DF2 force constants of an adsorbate by finite differences in the DFT code, 2 runs (104 atoms): 474 to 504 s each on 16 vCPUs (AMD EPYC)."]}